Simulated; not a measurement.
{"formula": "CsKSiSe3", "space_group": "C2/m", "property": "Bader charges", "method": {"name": "r²SCAN+rVV10, with Bader's analysis of the density", "program": "our DFT code", "known_error": "In our tests on over 100 crystals, our DFT code's and VASP's mean charges of an element differed by 0.01 e in the median, and by about 0.3 e at most, in perchlorates, where our DFT code's match a calculation with all the electrons."}, "notes": ["Sites are numbered by element in the order of the structure's list, and are given only where an element's atoms differ by 0.05 e or more.", "A Bader charge is not an oxidation state: in a salt it's usually smaller, and in an alloy it also counts how the atoms share the space.", "Our own script averages the atoms' charges, and gives any maximum of the density on a bond between two like atoms of a non-metal or metalloid to those atoms.", "The remaining notes are on the crystal's structure and ground state.", "The gap in r²SCAN+rVV10 is typically 20 to 30% too narrow, by our tests."], "values": {"mean_charges_e": {"Cs": 0.8, "K": 0.83, "Si": 2.22, "Se": -1.28}, "charges_of_unlike_sites_e": {"Se1": -1.23, "Se2": -1.3, "Se3": -1.32}, "mean_basin_volumes_Å3": {"Cs": 39.0, "K": 22.9, "Si": 8.7, "Se": 42.5}}, "structure": {"cell": {"a": 13.843, "b": 7.129, "c": 10.082, "beta": 127.14}, "sites": [["Cs", "4i", 0.1995, 0, 0.8207], ["K", "4i", 0.4168, 0, 0.6369], ["Si", "4i", 0.1226, 0, 0.1876], ["Se", "4g", 0, 0.2423, 0], ["Se", "4i", 0.1201, 0, 0.405], ["Se", "4i", 0.3051, 0, 0.2464]], "relaxed_in": "r²SCAN+rVV10", "starting_structure": "a calculated one from the Open Quantum Materials Database"}, "ground_state": {"method": "r²SCAN+rVV10", "program": "our DFT code", "energy_above_hull_meV_per_atom": 1, "magnetic_order": "none"}, "notes_on_the_results": {"notes": ["The remaining notes are on the crystal's structure and ground state.", "The crystal's relaxation began in space group P-1 with 12 atoms in the primitive cell, and ended within 0.03 Å of the higher symmetry of space group C2/m."]}, "run_times": {"this_property": ["Our DFT code, r²SCAN+rVV10 single point with Bader charges (12 atoms, 120 k-points): 20 s on 16 vCPUs (Intel Xeon)."]}}